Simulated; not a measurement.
{"formula": "YFeIrGe2", "space_group": "I-4m2", "property": "plasma frequency and Fermi velocity", "method": {"name": "r²SCAN", "program": "The DFT code and BoltzTraP2 26.3.1", "known_error": "In our tests on 28 metals, its plasma frequencies missed the measured ones by 13% in the median and were mostly too high, most of all in the magnets Fe and FeSn, at 1.7 and 2.6 times the measured."}, "notes": ["BoltzTraP2 interpolated the bands from 946 irreducible k-points. The sums over the Fermi surface are at 300 K, without spin–orbit coupling, averaged over magnetic domains. The plasma frequency is Drude's, unscreened. All electrons are taken to have one mean free path λ, which isn't calculated. Correlations that make electrons heavier are left out.", "These are the figures of the magnetic order that is given, and can change much with that order.", "The remaining notes are on the crystal's structure and ground state.", "r²SCAN puts the magnetic metals Cr, Fe and Co too low in energy beside many of their compounds, so one that has been made can seem unstable, most of all where that element is among its competing phases.", "r²SCAN can give a metal moments that are too large, or that the real one lacks, and can choose the wrong order."], "caution": "The crystal's structure or ground state is in some doubt; see the notes after the results.", "values": {"plasma_frequency_eV": 2.32, "rms_fermi_velocity_1e5_m_per_s": 2.45, "resistivity_times_mean_free_path_1e-16_ohm_m2": 25.8, "lowest_plasma_frequency_eV": 2.13, "highest_plasma_frequency_eV": 2.67, "resistivity_times_mean_free_path_along_best_axis_1e-16_ohm_m2": 23.5, "resistivity_times_mean_free_path_along_worst_axis_1e-16_ohm_m2": 27.1}, "structure": {"cell": {"a": 4.043, "c": 10.481}, "sites": [["Y", "2a", 0, 0, 0], ["Fe", "2c", 0, 0.5, 0.25], ["Ir", "2d", 0, 0.5, 0.75], ["Ge", "4e", 0, 0, 0.3805]], "relaxed_in": "r²SCAN", "starting_structure": "a calculated one from the Alexandria database"}, "ground_state": {"method": "r²SCAN", "program": "dft", "energy_above_hull_meV_per_atom": 80, "magnetic_order": "antiferromagnetic"}, "notes_on_the_results": {"notes": ["The plasma frequency is 2.13 eV in the ab plane and 2.67 along c, with a root mean square of 2.32. On their own k-mesh, these sums have 0.59 states per eV and atom at the Fermi level.", "The resistivity times λ is 27.1 × 10⁻¹⁶ Ω m² in the ab plane and 23.5 along c, with a harmonic mean of 25.8.", "The remaining notes are on the crystal's structure and ground state.", "In its magnetic order, a distortion strains the crystal by up to 1.1% and shifts atoms by up to 0.06 Å, which is averaged out in the structure that is given."]}, "run_times": {"this_property": ["r²SCAN single point with band energies, 6 runs (10 atoms, 576 k-points, spin-polarised): from 39 s (bands at 134 k-points) to 76 s (bands at 349 k-points) on 16 vCPUs (AMD EPYC), summing to 6.1 min.", "BoltzTraP2, band interpolation and Boltzmann transport, 3 runs (10 atoms, 12 bands): from 5 s (134 irreducible k-points) to 8 s (946 irreducible k-points) on 4 vCPUs (AMD EPYC), summing to 19 s.", "Together these used 99 vCPU-minutes."]}}